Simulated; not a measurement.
{"formula": "PdPt3S4", "space_group": "P4_2/m", "property": "effective masses", "method": {"name": "r²SCAN without spin–orbit coupling or phonons, as the bare bands' conductivity masses, averaged over each edge's carriers at 300 K", "program": "The DFT code and BoltzTraP2 26.3.1"}, "notes": ["A carrier's mass is the harmonic mean over directions.", "The distance to the next band is the least at one k-point, among the states within 0.1 eV of the edge.", "Spin–orbit coupling on its heavy atoms can change the masses markedly.", "Spin–orbit coupling splits a degenerate valence top, and can make the holes' density-of-states mass lighter.", "The remaining notes are on the crystal's structure and ground state.", "With spin–orbit coupling a gap in r²SCAN is usually too narrow, so it needn't be nearer the real one than the gap without."], "caution": "Some of these results are doubtful; see the notes after them.", "structure": {"cell": {"a": 6.442, "c": 6.615}, "sites": [["Pd", "2c", 0, 0.5, 0], ["Pt", "2e", 0, 0, 0.25], ["Pt", "4j", 0.4724, 0.2565, 0], ["S", "8k", 0.1958, 0.3055, 0.2279]], "relaxed_in": "r²SCAN", "starting_structure": "a calculated one, made by putting other elements into a structure from the Materials Project or the Crystallography Open Database and relaxing it with the learned potential PET-OMat"}, "values": {"electron_mass_mₑ": 0.71, "electron_masses_by_direction_mₑ": {"in the ab plane": 0.57, "along c": 1.4}, "electron_density_of_states_mass_mₑ": 0.93, "effective_density_of_conduction_states_at_300_K_per_cm3": 2.3e+19, "conduction_bottom_at": "Γ", "distance_to_the_next_conduction_band_eV": 1.3, "hole_mass_mₑ": 0.94, "hole_masses_by_direction_mₑ": {"in the ab plane": 0.65, "along c": 10}, "hole_density_of_states_mass_mₑ": 4.6, "effective_density_of_valence_states_at_300_K_per_cm3": 2.4e+20, "valence_top_at": "Z", "distance_to_the_next_valence_band_eV": 0.0}, "ground_state": {"method": "r²SCAN", "program": "dft", "energy_above_hull_meV_per_atom": 23, "magnetic_order": "none"}, "notes_on_the_results": {"notes": ["Two bands meet at the valence top.", "With spin–orbit coupling the valence top is at Γ, so the holes' masses may differ from these.", "The gap of these bands, 0.47 eV, is well under HSE06's with spin–orbit coupling, 1.15, so their edges may be other states than the real ones, or have other shapes.", "The remaining notes are on the crystal's structure and ground state.", "In r²SCAN, a gap as narrow as this crystal's is often half the real one, or less."], "on_the_method": {"known_error": "These bands' gap is far from HSE06's, which our tests don't cover, and a light band's mass can then be off by a factor of two or more."}}, "run_times": {"this_property": ["r²SCAN single point with band energies, 6 runs (16 atoms, 96 k-points): from 9 s (bands at 35 k-points) to 24 s (bands at 320 k-points) on 16 vCPUs (AMD EPYC), summing to 1.9 min.", "r²SCAN single point with band energies (16 atoms, 96 k-points, bands at 1 k-point): 13 s on 4 vCPUs (AMD EPYC).", "BoltzTraP2, band interpolation and Boltzmann transport (16 atoms, 5 bands, 752 irreducible k-points): 18 s on 4 vCPUs (AMD EPYC).", "Together these used 32 vCPU-minutes."]}}